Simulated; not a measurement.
{"formula": "MgGeN2", "space_group": "I-42d", "property": "point defect", "of": {"defect": "interstitial N"}, "method": {"name": "r²SCAN supercell at one k-point, searched from several starting structures in PBEsol, relaxed in VASP, given its energies by single points in our DFT code, corrected for its size, and set against HSE06's band edges", "program": "VASP 6.6.1 for the supercells' structures, with our DFT code for their energies, our DFT code for the band edges and the permittivity, and pydefect 0.10.1 for the correction", "known_error": "This sort of defect wasn't checked systematically, but donors' levels deeper than 0.1 eV were 0.4 eV from measured ones on average, and anion vacancies' 0.6 eV, and localised holes were up to 0.8 eV too deep; formation energies were 0.5 eV off for Schottky and Frenkel pairs, nearly all in halides, and a like calculation of neutral oxygen vacancies was 0.8 eV off. All those tests but the oxygen vacancies' had VASP's energies for the supercells, and not our DFT code's. The cells weren't relaxed again in our DFT code, which would usually change the energies only slightly. A capture's relaxation and emission peak are more sensitive to that."}, "notes": ["Charges from +3 to −3 were calculated, in a supercell of 80 atoms whose images lie 9.8 Å apart. There, at one mean-value k-point, away from Γ, VASP relaxed 25 defect structures with PBEsol, and then, with r²SCAN, the best at each charge that the defect held. A relaxation stops, often at its first step in the second functional, once it is predicted to gain under 4 meV more in the first or 8 meV in the second, and that gain is counted. One that runs out of steps may have up to 50 meV left. The size correction (after Kumagai and Oba) uses a static permittivity of 8.3 to 9.7 by axis.", "The remaining notes are on the crystal's structure and ground state.", "The gap in r²SCAN is typically 20 to 30% too narrow, by our tests."], "caution": "Some of these results are doubtful; see the notes after them.", "values": {"host_band_gap_eV": 3.96, "stable_charges": [3, 2, 1, 0, -1], "further_charges_may_be_stable": true, "transition_levels": [{"charges": "+3/+2", "above_valence_band_eV": 0.06, "below_conduction_band_eV": 3.9}, {"charges": "+2/+1", "above_valence_band_eV": 0.84, "below_conduction_band_eV": 3.12}, {"charges": "+1/0", "above_valence_band_eV": null, "below_conduction_band_eV": null}, {"charges": "0/-1", "above_valence_band_eV": 2.86, "below_conduction_band_eV": 1.1, "kind": "hole localised at the defect"}], "formation_energy_with_fermi_level_at_valence_band_top_eV": {"+3": 2.16, "+2": 2.22, "+1": 3.06, "0": 4.68, "-1": 7.54}, "formation_energy_with_fermi_level_in_mid_gap_eV": 4.68, "growth_for_these_energies": {"chemical_potentials_from_elements_at_0_K_eV": {"N": -0.97}, "in_equilibrium_with": ["elemental Ge", "solid Mg₃N₂ from the Materials Project"]}, "unpaired_electrons": {"+3": 0, "+2": 1, "+1": 2, "0": 1, "-1": 0}, "capture_of_a_carrier": {"charge_before": 0, "captures": "electron", "zero_phonon_line_eV": 1.1, "relaxation_energy_eV": 0.65, "mean_phonon_energy_meV": 92, "huang_rhys_factor": 7.1, "classical_barrier_to_nonradiative_capture_eV": 0.08, "emission_peak_if_radiative_eV": null, "emission_width_at_300_K_eV": null}}, "structure": {"cell": {"a": 4.681, "c": 8.559}, "sites": [["Mg", "4a", 0, 0, 0], ["Ge", "4b", 0, 0, 0.5], ["N", "8d", 0.2889, 0.25, 0.125]], "relaxed_in": "r²SCAN", "starting_structure": "a calculated one from the Alexandria database"}, "ground_state": {"method": "r²SCAN", "program": "our DFT code", "energy_above_hull_meV_per_atom": 27, "magnetic_order": "none"}, "notes_on_the_results": {"notes": ["Aligned by the mean electrostatic potential, HSE06's valence-band top lies 0.58 eV below r²SCAN's, and its conduction-band bottom 0.17 eV above r²SCAN's, whose gap is 3.21 eV with the supercell's settings. Unless it is said below, a deep level stays put while those edges move, so its depth changes by that edge's shift.", "The formation energies and levels are from single points in our DFT code with r²SCAN, at the same k-point, on the structures that VASP relaxed: the perfect cell's and the defect's at charges of +3, +2, +1, 0, −1, −2 and −3, and also as the trapped hole distorts it. The elements' energies are our DFT code's too, as the chemical potentials are. The structures, the spins, the orbitals that decide which states count and the relaxation that follows a capture are VASP's. So are r²SCAN's own gap and band edges above.", "The level (+1/0) isn't settled, since if the localised hole comes out too deep, it comes out too near the valence band. The crossing (+1/−1) doesn't depend on that, and lies 2.24 eV above the valence-band top. At the level (0/−1) the hole is localised on and around one N (one with 1 Ge and 2 Mg neighbours). Its energy is taken from the orbital that it empties, in the distorted cell with that orbital filled, since r²SCAN would spread it out, and moves with the valence-band top from r²SCAN to HSE06.", "At a charge of −1, it has 1 N at 1.45 Å, and one N atom has moved 0.8 Å away from it. At a charge of +1, with two unpaired electrons and 76% of the atoms' spin on two N, it has 1 N at 1.26 Å. At a charge of +2, with one unpaired electron and 54% of the atoms' spin on one N, it has 1 N at 1.19 Å. At a charge of +3, it has 1 N at 1.15 Å. At a charge of 0 the defect has the localised hole. 37% of its orbital is on one N, with 35% on another N nearby. The first N's bond to Ge, of 1.79 Å, lengthens by 0.04 Å, and its 2 bonds to Mg, of 2.03 to 2.07 Å, lengthen by between 0.01 and 0.10 Å.", "By these energies the crystal can't form from N₂ at 1000 K and 1 bar (−1.03 eV for N), so the growth that needs the least of that gas is taken, whether or not it is the best. From its element at 0 K, whatever else that would form, it costs 0.97 eV less.", "At a charge of 0 the defect can capture an electron from the conduction-band bottom, which frees 1.10 eV. The atoms then move, by 1.2 amu^½ Å in mass-weighted distance, and give 0.65 eV to phonons, so the emission peaks at 0.45 eV. Of that relaxation, 0.20 eV is the correction for the cell's size, mostly for the ions' polarisation beyond it. The motion and its forces are only those within the cell. By the forces that set off that motion, the phonons' mean energy is 92 meV, and so the Huang–Rhys factor is 7.1. That makes the band 0.58 eV wide at half its height in the cold, and 0.59 eV at 300 K. The two states' parabolas cross 0.08 eV up, which is the classical barrier to capture without light. Any error in HSE06's gap passes into these energies. Stiff modes rule the phonons' mean energy, so the Huang–Rhys factor is a lower bound. By these energies so much of what the capture frees goes to phonons that it would hardly give light, so its peak and width are only for information. In our tests in GaN, this method's emission peaks were 0.15 to 0.9 eV too low.", "That near the valence-band top, and at so high a charge, (+3/+2) may not lie in the gap at all, given the error of the correction for the cell's size. The search stops at a charge of +3, though the defect has more electrons to lose. So a level may be missing, and the formation energy too high where the Fermi level is low.", "These numbers aren't settled, and are only for information. Counted from the valence-band top, the runs put the level (+1/0) at 1.62 eV.", "With the Fermi level at the valence-band top, the formation energy is 13.28 eV at a charge of −2 and 17.58 eV at −3. By these runs those charges are never stable, and in a larger cell the defect may not keep them.", "The size correction reaches 2.1 eV, so the energy at a charge of +3 is less sure. The level (+3/+2) lies inside r²SCAN's own valence band, and would leave the gap if it moved with that edge to HSE06's. Each charge's spin was chosen at a k-point that splits degenerate levels, and in PBEsol unless another came close there, so a higher one may be the true one. Only its likeliest places were calculated, so a lower one may have been missed. Only the nearest neighbours are listed, so longer bonds may be left out. HSE06 often makes so wide a gap too narrow, by a few tenths of an eV or, in the widest, by over 2 eV, so levels may lie further from one edge or both than is given, and one just inside the true gap may be missed. The edges' error also passes into the formation energies of charged states, and of those with a shallow or localised carrier.", "The remaining notes are on the crystal's structure and ground state.", "The crystal lies 27 meV per atom above another structure of this formula, one from the Materials Project in space group Pna2_1."]}, "run_times": {"this_property": ["Our DFT code, r²SCAN single point (8 atoms, 5×5×5 k-mesh): 5 s on 4 vCPUs (AMD EPYC).", "Our DFT code, HSE06 single point with band energies (8 atoms, 75 k-points, bands at 2 k-points): 18 s on 16 vCPUs (AMD EPYC).", "Our DFT code, r²SCAN single point with band energies (8 atoms, 6×6×6 k-mesh, bands at 4 k-points): 6 s on 4 vCPUs (AMD EPYC).", "Our DFT code, r²SCAN DFPT Γ-point phonons, permittivity and Born charges with their ground state (8 atoms, 5×5×5 k-mesh, further k-points of its own for the field's response): 35 s on 4 vCPUs (AMD EPYC).", "pydefect, finite-size charge corrections, 35 runs: 2 to 4 s each on 4 vCPUs, summing to 88 s.", "Our DFT code, r²SCAN single point, 9 runs (1 k-point): from 22 s (81 atoms, charged cell) to 51 s (81 atoms, spin-polarised, charged cell) on 4 vCPUs (Intel Xeon), summing to 5.4 min.", "Our DFT code, r²SCAN single point with band energies (8 atoms, 6×6×6 k-mesh, bands at 20 k-points): 11 s on 4 vCPUs (Intel Xeon).", "Its runs, timed or not, include those on the perfect crystal, and any on an element, but not those behind its hull of competing phases."]}}